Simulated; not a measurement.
{"formula": "CuCdCl4", "space_group": "C2/c", "property": "magnetic ground state among collinear orders", "method": {"name": "r²SCAN+U+rVV10 (U = 3 eV on Cu)", "program": "dft", "known_error": "It can choose the wrong order, or give one to a crystal that really has none, and on three antiferromagnets of divalent Cu in our tests, r²SCAN with a U made the strongest coupling 1.3 to 1.9 times the measured one. Its competing phases and elements may have used any of our builds. Put on one zero, their energies agreed within 0.13 meV per atom in nine of ten, but about one magnetic run in fifty ended in another state."}, "notes": ["The moments are spins alone, and a site's is that within a sphere whose radius is about 0.4 of its atom's shortest bond.", "A label such as Cl1 counts that element's sites, in the structure's order.", "In our tests on five chlorides and bromides, the gap in r²SCAN with a U was up to 1.5 eV too narrow."], "caution": "Some of these results are doubtful; see the notes after them.", "values": {"magnetic_order": "antiferromagnetic", "kind_of_order_is_decided_in_this_method": true, "net_moment_μB_per_formula_unit": 0.0, "site_moments_μB": {"Cu": [0.6, -0.6], "Cl1": [0.08, -0.08], "Cl2": [0.08, -0.08]}, "list_of_orders": [{"order": "the ground state's order (spins opposed in none of the Cu–Cu pairs at 3.79 Å, none at 6.14 Å and all at 6.30 Å)", "energy_meV_per_magnetic_atom": -0.7}, {"order": "spins opposed in none of the Cu–Cu pairs at 3.79 Å, half at 6.14 Å and half at 6.30 Å", "energy_meV_per_magnetic_atom": -0.4}, {"order": "spins opposed in all of the Cu–Cu pairs at 3.79 Å, half at 6.14 Å and none at 6.30 Å", "energy_meV_per_magnetic_atom": -0.2}, {"order": "spins opposed in none of the Cu–Cu pairs at 3.79 Å, all at 6.14 Å and none at 6.30 Å", "energy_meV_per_magnetic_atom": -0.1}, {"order": "parallel spins", "energy_meV_per_magnetic_atom": 0}]}, "structure": {"cell": {"a": 15.305, "b": 3.785, "c": 12.596, "beta": 131.66}, "sites": [["Cu", "4a", 0, 0, 0], ["Cd", "4e", 0, 0.4846, 0.25], ["Cl", "8f", 0.1206, 0.0232, 0.9469], ["Cl", "8f", 0.1211, 0.3996, 0.1783]], "relaxed_in": "r²SCAN+U+rVV10 (U = 3 eV on Cu)", "starting_structure": "a calculated one from the Alexandria database"}, "ground_state": {"method": "r²SCAN+U+rVV10", "program": "dft", "energy_above_hull_meV_per_atom": 25}, "notes_on_the_results": {"notes": ["By their coarse meshes of k-points, the list's energies can be several meV off.", "The lowest orders that were compared lie within 1 meV per magnetic atom of each other, so in this method the crystal would order only below about 10 K, if at all, unless other pairs of spins couple more strongly.", "Spins are parallel out to 6.14 Å, and opposed in all of the Cu–Cu pairs at 6.30 Å and in all at 7.35 Å. The spins form alternating (1 0 −1) layers, 6.2 Å apart.", "This is the lowest state found from 14 collinear starts. The list's distances and energies, per Cu, are from rougher runs with fewer k-points, on the structure relaxed from parallel spins. With the full k-points, and relaxed only where that promised a gain, this state lies 0.7 meV per Cu below parallel spins. Relaxing this order promised next to no gain, so its structure is the one to which the parallel start relaxed. The list leaves out further states, from 0.0 up.", "The electrons with a U may settle in several states, and this is the lowest that a search found in this cell."]}}